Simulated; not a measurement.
{"material": "amorphous SiO₂/largely crystalline HfO₂ with an oxide layer of 75% Sn and 25% Ge", "family": "dipole layers between amorphous silica and largely crystalline hafnia", "design": {"dopant": "Sn", "codopant": "Ge", "share": 25}, "added_cations_1e14_per_cm2": {"Ge": 1.81, "Sn": 5.44}, "method": "Learned potentials made this structure. NEP89 quenched the two films, and PET-MAD relaxed them, and then, with every mass set to 25 u, melted the middle of the stack at 5000 K, held it at 3200 K for 4.5 ps, cooled it to 1400 K in 9 ps and then to 100 K, and relaxed it. r²SCAN at 500 eV (PAW, Γ point, dipole correction) then relaxed it for up to 12 steps, towards 0.12 eV/Å. Atoms tagged 0 stayed where the potentials put them, and those tagged 2 moved as one body. The undoped stacks' and crystalline oxides' values were calculated beforehand in the DFT code, with the same PAW files. A threshold shift is the vacuum step of a blank, which is the same stack with a layer of HfO₂, less this stack's.", "check_against_measurements": "This method missed its check: for six elements, differences between mean shifts were 0.32 V off, where 0.25 was allowed and predicting no change gives 0.44. That supports a large change's direction, and not its size. The other quantities are unchecked. No measured shift was compared for Ge. No measured shift was compared for Sn.", "limits": "There is no silicon channel, gate metal or fixed charge, and the layer was put at the interface by hand. The potentials have no explicit long-range electrostatics. PET-MAD's energies favour large dipoles more than r²SCAN's do, so it probably exaggerates differences between layers. The slab's free faces can set its gap. The melt's height is fixed by an assumed volume for each oxide, which the added thickness mostly repeats.", "note": "This is one small glass. Its step scatters from glass to glass by 0.6 to 1.2 V, depending on the layer, so only the mean of many is a prediction. A state's shares are as the DFT code divides it among the atoms, and another division would give other shares.", "zero_of_the_shifts": "The blank only adds HfO₂ to HfO₂, which should shift nothing, yet its vacuum step lies 0.26 ± 0.05 V from that of the stack with no layer, for an unknown cause. So the zero of these shifts is unsure by about that much, and those from the blank were mostly more negative than the measured ones.", "threshold_shift_of_all_cells_V": {"mean": 0.03, "standard_error": 0.074, "cells": 123, "mean_from_the_stack_with_no_layer": 0.295}, "r2SCAN": {"vacuum_step_hafnia_less_silica_eV": -1.499, "slab_gap_eV": 2.626, "highest_filled_state_shares": {"O": 0.95, "Si": 0.0, "Hf": 0.05, "Ge": 0.0, "Sn": 0.0}, "lowest_empty_state_shares": {"O": 0.58, "Si": 0.03, "Hf": 0.03, "Ge": 0.01, "Sn": 0.35}, "threshold_shift_V": 0.703, "largest_force_left_eV_per_angstrom": 0.725, "dopants": {"Ge": {"effective_coordination_number": 5.32, "oxygen_bond_angstrom": 1.856, "share_of_its_oxygens_on_Si": 0.0, "share_of_its_oxygens_on_Hf": 0.91}, "Sn": {"effective_coordination_number": 5.19, "oxygen_bond_angstrom": 2.041, "share_of_its_oxygens_on_Si": 0.3, "share_of_its_oxygens_on_Hf": 0.67}}, "Si_O_Si_bridges": 43, "oxygens_on_one_Si": 11, "O_O_bonds": 0}, "structure_from_the_learned_potentials": {"cell_angstrom": [10.5, 10.5, 29.0], "elements": "O Si O O Si O O O Si O O O Si Si O O Si O O Si Si Si O O O O O O O Si Si O O Si O Si Si O Si O O O O O O O Si O O Si O Si O Si O Si O O O Si O O O Si O O Si Si O O O O O O Hf O O Hf O Hf O Hf O O Hf O O O O O O Hf O O Hf Hf O O Hf O Hf O O O O O O Hf Hf Hf O Hf O Hf Hf O Hf O O O O Hf O O O Hf Hf O O Hf O O O Hf O O Hf O O O Hf O O O O Ge O O O O O Sn O O Ge O Sn Sn O O O O Sn O Sn O Sn O", "tags": "111010011110011110000000011011011100110100001000111110100110100100001011222122221211212122112121111122112111112221121122112212211222121112221221111111111111111111111111", "positions_angstrom": [[2.734, 7.654, 11.846], [0.325, 9.086, 11.081], [5.972, 6.16, 8.958], [5.727, 4.44, 7.189], [4.202, 8.298, 11.56], [9.86, 3.636, 5.789], [4.069, 10.345, 7.528], [7.85, 7.605, 10.375], [2.01, 0.961, 10.55], [6.821, 3.776, 9.497], [8.151, 8.548, 13.079], [3.89, 1.062, 5.185], [5.192, 7.603, 5.973], [7.238, 1.915, 12.742], [4.305, 10.496, 15.672], [5.025, 7.848, 12.873], [1.588, 6.601, 9.188], [2.062, 2.992, 5.538], [9.553, 6.292, 5.947], [6.739, 4.906, 8.346], [4.602, 10.347, 5.982], [10.162, 10.208, 6.415], [0.714, 2.523, 7.725], [4.682, 3.587, 5.101], [3.867, 2.398, 7.444], [0.637, 6.31, 15.901], [3.146, 1.644, 11.533], [0.279, 1.008, 5.618], [8.969, 2.407, 9.019], [8.515, 8.612, 9.278], [3.622, 2.554, 5.824], [3.113, 5.991, 9.008], [5.705, 1.54, 12.337], [9.008, 9.858, 13.535], [6.201, 0.14, 6.15], [4.479, 6.776, 8.817], [4.863, 9.284, 16.536], [0.576, 1.636, 10.198], [4.22, 1.172, 8.47], [2.751, 0.959, 9.143], [7.399, 4.626, 5.213], [4.439, 8.884, 5.275], [8.222, 4.952, 7.66], [5.248, 6.187, 5.178], [5.204, 1.263, 9.744], [1.017, 6.368, 7.654], [5.783, 4.693, 5.596], [9.318, 7.638, 8.283], [1.17, 8.083, 9.674], [1.536, 6.575, 11.863], [4.406, 9.901, 11.507], [4.639, 0.973, 11.299], [1.668, 10.008, 11.107], [8.778, 4.847, 6.113], [9.495, 9.872, 15.098], [7.301, 9.563, 6.652], [8.658, 9.953, 5.874], [0.107, 7.519, 11.883], [6.051, 8.361, 15.806], [10.303, 7.266, 7.038], [8.03, 2.351, 11.407], [10.142, 0.188, 7.969], [4.367, 7.405, 7.343], [8.25, 3.336, 10.155], [7.586, 9.566, 8.255], [0.325, 8.695, 6.384], [10.347, 1.604, 8.736], [0.586, 2.57, 6.11], [8.97, 4.726, 10.574], [6.732, 8.081, 6.25], [9.531, 9.504, 10.164], [4.578, 7.842, 10.051], [8.743, 9.433, 21.885], [5.244, 6.71, 22.084], [1.744, 8.184, 23.47], [8.732, 7.21, 18.111], [3.485, 1.789, 23.894], [10.49, 0.348, 22.364], [5.237, 4.181, 21.887], [10.49, 5.597, 22.37], [7.211, 8.138, 20.253], [5.246, 8.184, 23.474], [3.596, 5.478, 20.233], [8.009, 6.82, 15.245], [6.991, 0.346, 22.371], [3.541, 8.199, 19.711], [6.989, 1.786, 23.899], [7.079, 6.031, 12.799], [10.494, 9.48, 23.837], [1.741, 6.71, 22.082], [1.629, 0.221, 18.241], [8.689, 4.362, 19.657], [1.74, 1.46, 22.078], [3.291, 2.106, 17.598], [8.738, 2.933, 23.475], [1.63, 9.253, 19.656], [3.231, 0.283, 20.179], [3.408, 2.967, 20.044], [7.252, 1.02, 18.371], [6.269, 5.178, 15.632], [1.738, 2.932, 23.471], [6.997, 9.48, 23.847], [1.084, 2.593, 19.311], [10.477, 10.32, 20.317], [3.493, 7.04, 23.894], [0.778, 8.584, 17.63], [4.683, 2.842, 15.37], [3.168, 1.675, 15.746], [8.998, 8.899, 19.778], [3.761, 6.742, 18.317], [10.49, 1.785, 23.895], [3.491, 5.597, 22.369], [8.742, 6.711, 22.083], [5.088, 4.033, 19.784], [1.74, 4.357, 19.784], [8.74, 1.463, 22.081], [0.654, 4.932, 14.605], [8.791, 10.156, 18.102], [3.496, 9.482, 23.845], [10.495, 7.038, 23.898], [10.444, 5.178, 20.339], [7.11, 6.582, 17.088], [5.249, 9.431, 21.889], [5.241, 1.459, 22.085], [7.48, 2.285, 16.625], [8.744, 8.184, 23.471], [6.99, 5.596, 22.372], [1.903, 5.86, 18.346], [5.671, 9.978, 17.884], [3.49, 0.346, 22.368], [6.981, 4.228, 23.848], [1.747, 9.431, 21.884], [6.903, 5.059, 20.274], [5.238, 2.934, 23.473], [1.696, 3.205, 15.011], [0.153, 7.762, 19.851], [5.558, 8.991, 19.769], [8.732, 4.183, 21.89], [6.995, 7.036, 23.899], [1.738, 4.181, 21.888], [0.087, 10.3, 16.781], [10.483, 4.228, 23.844], [3.486, 4.231, 23.845], [8.612, 2.51, 18.947], [1.458, 0.485, 15.394], [2.537, 1.584, 19.106], [7.574, 4.675, 17.751], [3.725, 8.195, 16.946], [9.563, 5.304, 13.265], [7.206, 3.118, 13.78], [10.255, 9.894, 12.525], [6.622, 7.707, 13.961], [1.233, 5.69, 10.525], [10.102, 1.839, 16.623], [9.057, 3.22, 17.065], [1.731, 5.67, 13.144], [8.756, 6.374, 11.668], [7.839, 4.882, 14.321], [6.857, 0.233, 20.172], [5.824, 2.55, 18.611], [7.97, 0.618, 13.376], [5.742, 7.328, 18.402], [0.144, 6.66, 17.775], [9.322, 4.068, 15.469], [5.835, 3.556, 16.744], [4.734, 4.907, 17.935], [0.158, 1.816, 14.422], [10.038, 4.517, 18.002]]}, "structure_after_r2SCAN": {"cell_angstrom": [10.5, 10.5, 29.0], "elements": "O Si O O Si O O O Si O O O Si Si O O Si O O Si Si Si O O O O O O O Si Si O O Si O Si Si O Si O O O O O O O Si O O Si O Si O Si O Si O O O Si O O O Si O O Si Si O O O O O O Hf O O Hf O Hf O Hf O O Hf O O O O O O Hf O O Hf Hf O O Hf O Hf O O O O O O Hf Hf Hf O Hf O Hf Hf O Hf O O O O Hf O O O Hf Hf O O Hf O O O Hf O O Hf O O O Hf O O O O Ge O O O O O Sn O O Ge O Sn Sn O O O O Sn O Sn O Sn O", "tags": "111010011110011110000000011011011100110100001000111110100110100100001011222122221211212122112121111122112111112221121122112212211222121112221221111111111111111111111111", "positions_angstrom": [[2.573, 7.575, 11.857], [0.303, 8.972, 11.039], [5.972, 6.154, 8.976], [5.727, 4.44, 7.189], [4.056, 8.196, 11.568], [9.86, 3.636, 5.789], [4.069, 10.345, 7.528], [7.8, 7.602, 10.336], [1.999, 0.94, 10.569], [6.79, 3.754, 9.482], [7.641, 8.874, 13.008], [3.89, 1.062, 5.185], [5.192, 7.603, 5.973], [7.221, 1.916, 12.613], [3.885, 10.072, 15.437], [4.806, 7.674, 12.891], [1.586, 6.557, 9.178], [2.062, 2.992, 5.538], [9.553, 6.292, 5.947], [6.739, 4.906, 8.346], [4.602, 10.347, 5.982], [10.162, 10.208, 6.415], [0.714, 2.523, 7.725], [4.682, 3.587, 5.101], [3.867, 2.398, 7.444], [0.049, 5.882, 15.813], [3.193, 1.564, 11.562], [0.279, 1.008, 5.618], [8.929, 2.345, 8.951], [8.497, 8.612, 9.256], [3.622, 2.554, 5.824], [3.112, 5.981, 9.002], [5.895, 1.107, 12.254], [8.867, 9.768, 13.482], [6.201, 0.14, 6.15], [4.479, 6.776, 8.817], [4.401, 8.897, 16.408], [0.578, 1.661, 10.204], [4.22, 1.172, 8.47], [2.759, 0.93, 9.174], [7.399, 4.626, 5.213], [4.439, 8.884, 5.275], [8.222, 4.952, 7.66], [5.248, 6.187, 5.178], [5.211, 1.188, 9.751], [1.017, 6.368, 7.654], [5.783, 4.693, 5.596], [9.318, 7.638, 8.283], [1.129, 8.027, 9.722], [1.424, 6.452, 11.838], [4.271, 9.789, 11.542], [4.645, 0.814, 11.276], [1.561, 10.013, 11.149], [8.778, 4.847, 6.113], [9.077, 9.739, 15.088], [7.301, 9.563, 6.652], [8.658, 9.953, 5.874], [-0.036, 7.348, 11.83], [5.666, 8.03, 15.748], [10.303, 7.266, 7.038], [8.064, 2.387, 11.353], [10.142, 0.188, 7.969], [4.367, 7.405, 7.343], [8.242, 3.308, 10.044], [7.586, 9.566, 8.255], [0.325, 8.695, 6.384], [10.347, 1.604, 8.736], [0.586, 2.57, 6.11], [9.014, 4.684, 10.4], [6.732, 8.081, 6.25], [9.505, 9.481, 10.183], [4.511, 7.803, 10.076], [8.214, 9.034, 21.752], [4.714, 6.311, 21.952], [1.215, 7.785, 23.337], [8.188, 6.792, 18.058], [2.956, 1.389, 23.761], [9.961, -0.052, 22.231], [4.707, 3.781, 21.755], [9.961, 5.197, 22.238], [6.65, 7.807, 20.124], [4.716, 7.784, 23.342], [3.096, 5.08, 20.058], [7.693, 6.606, 15.186], [6.462, -0.053, 22.238], [2.994, 7.802, 19.54], [6.46, 1.386, 23.766], [6.983, 6.048, 12.653], [9.964, 9.08, 23.704], [1.212, 6.31, 21.949], [1.141, -0.218, 18.163], [8.173, 4.01, 19.585], [1.211, 1.061, 21.945], [2.82, 1.552, 17.363], [8.208, 2.533, 23.342], [1.121, 8.836, 19.62], [2.761, -0.121, 20.049], [2.936, 2.565, 19.845], [6.684, 0.678, 18.257], [5.895, 4.902, 15.446], [1.208, 2.533, 23.338], [6.467, 9.08, 23.714], [0.643, 2.199, 19.08], [9.938, 9.918, 20.166], [2.964, 6.641, 23.761], [0.2, 8.158, 17.463], [4.056, 2.611, 15.163], [2.749, 1.191, 15.51], [8.462, 8.498, 19.684], [3.238, 6.366, 18.147], [9.961, 1.386, 23.762], [2.962, 5.198, 22.236], [8.213, 6.311, 21.95], [4.59, 3.674, 19.634], [1.247, 3.947, 19.657], [8.211, 1.064, 21.949], [0.33, 4.703, 14.377], [8.249, 9.776, 17.998], [2.966, 9.083, 23.713], [9.965, 6.638, 23.766], [9.948, 4.784, 20.197], [6.577, 6.264, 16.99], [4.719, 9.031, 21.756], [4.712, 1.06, 21.952], [6.941, 1.951, 16.416], [8.215, 7.784, 23.339], [6.461, 5.196, 22.24], [1.393, 5.457, 18.199], [5.111, 9.645, 17.749], [2.961, -0.053, 22.235], [6.452, 3.829, 23.716], [1.218, 9.032, 21.752], [6.38, 4.699, 20.118], [4.708, 2.535, 23.341], [0.998, 2.749, 14.498], [-0.355, 7.359, 19.726], [4.995, 8.646, 19.654], [8.203, 3.783, 21.758], [6.466, 6.637, 23.767], [1.209, 3.782, 21.755], [-0.429, 9.915, 16.894], [9.954, 3.829, 23.712], [2.957, 3.832, 23.713], [8.014, 2.175, 18.854], [0.871, 0.286, 15.395], [2.1, 1.174, 18.942], [7.1, 4.296, 17.554], [3.242, 7.814, 16.748], [9.299, 5.08, 13.146], [6.769, 3.099, 13.555], [10.172, 9.632, 12.594], [6.433, 7.626, 13.899], [1.214, 5.594, 10.475], [9.499, 1.528, 16.719], [8.409, 2.963, 17.004], [1.558, 5.541, 13.131], [8.653, 6.256, 11.498], [7.532, 4.771, 14.192], [6.286, -0.102, 20.024], [5.294, 2.221, 18.391], [8.406, 0.969, 13.425], [5.21, 6.983, 18.266], [-0.391, 6.234, 17.713], [8.932, 3.506, 15.221], [5.307, 3.246, 16.508], [4.262, 4.571, 17.735], [-0.544, 1.574, 14.774], [9.511, 4.152, 17.878]]}, "run_times": ["melt and quench of 2 cells with the learned potential PET-MAD, 64 runs (168 atoms): 3,478 to 8,667 s each on 4 vCPUs (AMD EPYC).", "r²SCAN relaxation, 128 runs (168 atoms): 98 to 833 s each on 16 vCPUs (AMD EPYC, Intel Xeon).", "HSE06 single point, 4 runs (168 atoms): 520 to 907 s each on 16 vCPUs (AMD EPYC, Intel Xeon)."]}